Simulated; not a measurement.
{"formula": "Ti2Bi", "space_group": "I4/mmm", "property": "surface energy and work function", "of": {"face": "(1 0 1)", "terminations": ["half a plane of Bi, with Ti at 0.62 Å beneath it as cut", "half a plane of Bi, with Ti at 0.91 Å beneath it as cut"]}, "method": {"name": "r²SCAN on a slab", "program": "dft", "known_error": "In our r²SCAN tests on four faces of Fe and Ni, work functions were 0.25 to 1.0 eV too low, and Fe's mean surface energy matched measurement; other magnets' are untested."}, "notes": ["Those differ slightly, which adds to the error of any difference between the runs, and can by itself fail a check.", "The surface stress is rough: in our test on one face of a metal, it went from 0.8 to 1.9 N/m with the mesh and the thickness.", "The moments are sizes, for each element's outermost atoms, however deep those lie. Each is within a sphere whose radius is about 0.4 of its atom's shortest bond, so a change in that bond at the face changes the value by that alone.", "The cut leaves half of one plane on each side, and a face that ends in a whole plane can have very different values.", "The cut breaks 24.0 Ti–Bi (2.99 to 3.07 Å) and 12.8 Ti–Ti (2.82 to 3.06 Å) bonds per nm², for the two new faces together.", "The slab's two sides differ, so its energy and stress are their means, and any pair of numbers is in the order of the terminations.", "The slab is bare and stoichiometric. A learned potential (PET-OMat) chose its cut and starting positions, from which r²SCAN relaxed it, with its middle held. A reconstruction may have been missed, and no other thickness was tried.", "The values leave out spin–orbit coupling.", "The remaining notes are on the crystal's structure and ground state.", "r²SCAN can give a metal moments that are too large, or that the real one lacks, and can choose the wrong order."], "caution": "Some of these results are doubtful; see the notes after them.", "values": {"mean_surface_energy_J_per_m2": 1.38, "work_function_eV": [4.04, 3.88], "mean_tensile_surface_stress_averaged_over_directions_N_per_m": 0.8, "outer_atoms_move_out_from_slab_middle_A": [{"Bi": -0.09}, {"Bi": 0.1}], "moment_within_spheres_of_topmost_atoms_μB": [{"Ti": {"least": 0.38, "greatest": 0.86}}, {"Ti": 1.27}], "their_moment_within_spheres_in_the_crystal_μB": [{"Ti": 0.0}, {"Ti": 1.38}]}, "structure": {"cell": {"a": 4.329, "c": 13.799}, "sites": [["Ti", "4c", 0, 0.5, 0], ["Ti", "4e", 0, 0, 0.1312], ["Bi", "4e", 0, 0, 0.3505]], "relaxed_in": "r²SCAN", "starting_structure": "a calculated one from the Materials Project", "slab": {"atoms": 36, "thickness_A": 12.4, "surface_cell": {"a": 7.55, "b": 8.66, "gamma": 73.3}}}, "ground_state": {"method": "r²SCAN", "program": "dft", "energy_above_hull_meV_per_atom": 0, "magnetic_order": "antiferromagnetic"}, "notes_on_the_results": {"notes": ["Relaxing forms new Ti–Ti bonds of 2.55 Å in place of severed ones.", "It moves Ti atoms by up to 1.4 Å, so the values are of a face that has rearranged, and may no longer end as it was cut.", "The slab was started in the crystal's magnetic order, and no other was tried, but the spins of some Ti atoms near a face turned over.", "Another cut of this face gives 1.46 J/m², as the mean of its two sides.", "Another cut of this face gives 1.38 J/m²."]}, "run_times": {"this_property": ["The learned potential PET-OMat, first guess at the structure, which DFT may not use (12 atoms): 9 s on 4 vCPUs (Intel Xeon).", "The learned potential PET-OMat, screening and relaxations of candidate slabs, 3 runs (at most 96 atoms): from 97 s (1 face) to 4.2 min (12 faces) on 16 vCPUs, summing to 8.0 min.", "r²SCAN relaxation in a fixed cell, 2 runs (spin-polarised, cell with vacuum): 66 s (24 atoms, 36 k-points, 5 steps) and 8.9 min (36 atoms, 25 k-points, 9 steps) on 16 vCPUs (AMD EPYC).", "r²SCAN single point, 4 runs (spin-polarised): from 56 s (24 atoms, 81 k-points, cell with vacuum) to 6.1 min (36 atoms, 56 k-points, cell with vacuum) on 16 vCPUs (AMD EPYC), summing to 10 min.", "r²SCAN relaxation in a fixed cell (36 atoms, 25 k-points, spin-polarised, cell with vacuum, 12 steps): 88 min on 16 vCPUs (AMD EPYC).", "r²SCAN relaxation in a fixed cell (36 atoms, 25 k-points, spin-polarised, cell with vacuum, 10 steps): 3.0 h on 32 vCPUs (AMD EPYC).", "r²SCAN single point (36 atoms, 56 k-points, spin-polarised, cell with vacuum): 34 min on 16 vCPUs (AMD EPYC).", "r²SCAN relaxation in a fixed cell, with its SCF unconverged, 3 runs (spin-polarised, cell with vacuum): from 57 min (36 atoms, 25 k-points, 3 steps) to 2.8 h (48 atoms, 20 k-points) on 16 vCPUs (AMD EPYC), summing to 5.1 h.", "r²SCAN single point, 2 runs (spin-polarised): 4.5 min (36 atoms, 56 k-points, cell with vacuum) and 9.4 min (24 atoms, 504 k-points) on 16 vCPUs (AMD EPYC).", "r²SCAN single point (96 atoms, 24 k-points, spin-polarised, cell with vacuum): 14 min on 32 vCPUs (Intel Xeon).", "r²SCAN relaxation in a fixed cell, out of memory (48 atoms, 20 k-points, spin-polarised, cell with vacuum): 4 s on 32 vCPUs (AMD EPYC).", "r²SCAN relaxation in a fixed cell (96 atoms, 12 k-points, spin-polarised, cell with vacuum, 9 steps): 20 min on 32 vCPUs (AMD EPYC).", "Together these used 238 vCPU-hours.", "These runs were for 6 cuts of its faces together."]}}